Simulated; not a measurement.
{"formula": "Tl2GeIBrCl2", "space_group": "I4mm", "property": "refractive index and optical absorption", "method": {"name": "r²SCAN+rVV10 by independent particles, moved to HSE06's gap, without excitons, local fields, phonons or spin–orbit coupling", "program": "dft", "known_error": "In our tests on 54 crystals with direct gaps over 1.2 eV, it missed the refractive index measured below the gap by 3% on average, while Abbe numbers were about a quarter too high, and absorption near the edge was often only half the measured."}, "notes": ["If p, d or f levels of Tl and I form a band edge, spin–orbit coupling mixes them, which can shrink the spread between polarisations.", "The onsets share the error of HSE06's gap. In our tests on 150 semiconductors to which it gave 1 to 4 eV, HSE06 missed the measured gap by 0.3 eV on average, and was up to about 1 eV too narrow in ionic ones.", "If this is a halide perovskite, its gap with the coupling is far too narrow: in our tests by 0.5 eV with germanium, and in static cubic cells by 1.1 to 2.1 with tin and 1.5 with lead.", "Coordinates of k are in the reciprocal axes of the conventional cell.", "The remaining notes are on the crystal's structure and ground state.", "Without spin–orbit coupling, the gap in r²SCAN+rVV10 of a halide of Tl or Pb is typically about 10% too narrow."], "caution": "Some of these results are doubtful; see the notes after them.", "structure": {"cell": {"a": 5.133, "c": 17.015}, "sites": [["Tl", "2a", 0, 0, 0], ["Tl", "2a", 0, 0, 0.2701], ["Ge", "2a", 0, 0, 0.6232], ["I", "2a", 0, 0, 0.804], ["Br", "2a", 0, 0, 0.4641], ["Cl", "4b", 0, 0.5, 0.1274]], "relaxed_in": "r²SCAN+rVV10", "starting_structure": "a calculated one from the Open Quantum Materials Database"}, "values": {"refractive_index_at_long_wavelengths": 2.44, "electronic_permittivity": 5.96, "refractive_index_at_589_nm": 2.81, "refractive_index_at_589_nm_by_polarisation": {"across c": 2.89, "along c": 2.69}, "birefringence_at_long_wavelengths": 0.027, "birefringence_at_589_nm": 0.198, "abbe_number": null, "onset_of_direct_absorption_at_1_per_μm_eV": 1.95, "onset_above_band_gap_eV": 0.01, "onset_of_direct_absorption_at_10_per_μm_eV": 2.9, "direct_absorption_at_589_nm_per_μm": 8.7, "efficiency_of_an_ideal_solar_cell_0.5_μm_thick_by_direct_absorption_percent": 23.7}, "ground_state": {"method": "r²SCAN+rVV10", "program": "dft", "energy_above_hull_meV_per_atom": 30, "magnetic_order": "none"}, "notes_on_the_results": {"notes": ["Every transition is moved up by 0.43 eV, which makes the least direct gap 1.94 eV, as in HSE06. That is also its band gap.", "The transition across r²SCAN+rVV10's least direct gap, at the zone-boundary point k = (0.5, 0.5, 0), is allowed: its Kane energy 2|p|²/m is 4.02 eV, as a mean over polarisations (6.0 across c and 0.00 along c). Another strong transition lies only 0.08 eV higher, and isn't counted.", "Some polarisation reaches 1 per μm at 1.94 eV, and at 2.69 eV all of them do, a spread of 0.74 eV. By axis, it is first reached at 1.94 eV across c and 2.69 eV along c.", "Up to 9 eV, the mean ε₂, smoothed by 0.1 eV, has peaks of 6.3 at 4.2 eV and 9.9 at 5.1 eV.", "Light of 589 nm lies above the direct gap, so the index there is the real part of a complex one, which we haven't tested and which can change fast with the wavelength. The mean index doesn't rise from 656 nm to 486, where it is 2.80 and 2.65, so it has no Abbe number.", "Sunlight (AM1.5G) offers 16.0 mA/cm² above the band gap of 1.94 eV, of which a film 500 nm thick on a mirror, with no reflection at its front, absorbs 15.7. With only the radiative loss of a perfect absorber with that gap, a film's efficiency would be 23.7%.", "Spin–orbit coupling, which is left out, narrows the least direct gap by 0.06 eV, and may move the onsets by as much."]}, "run_times": {"this_property": ["HSE06 single point with band energies (7 atoms, 75 k-points, bands at 3 k-points): 22 s on 16 vCPUs (Intel Xeon).", "r²SCAN+rVV10 single point with independent-particle optics (7 atoms, 72 k-points, 79 bands, k·p interpolation between the k-points): 47 s on 4 vCPUs (Intel Xeon).", "r²SCAN+rVV10 single point with independent-particle optics (7 atoms, 72 k-points, 1 k-point for the optics, 15 empty bands): 35 s on 4 vCPUs (Intel Xeon).", "Together these used 11 vCPU-minutes."]}}